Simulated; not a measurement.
{"formula": "Rb2NbSCl5", "space_group": "I4mm", "property": "band gap under pressure", "method": {"name": "r²SCAN+rVV10, from cells of slightly less and more volume with the shape and atoms relaxed, at 0 K", "program": "dft", "known_error": "In our tests of r²SCAN on nine mostly stiff crystals without moments, the gap's dE/d ln V was on average 1.0 eV from the measured one and its dE/dP 7 meV per GPa, though a soft crystal's error per GPa can be many times that."}, "notes": ["The remaining notes are on the crystal's structure and ground state.", "The gap of a halide in r²SCAN+rVV10 is typically 25 to 35% too narrow, by our tests."], "values": {"gap_slope_with_pressure_meV_per_GPa": -65.0, "gap_slope_with_log_volume_eV": 1.22, "least_direct_gap_slope_with_log_volume_eV": 1.29, "hydrostatic_bulk_modulus_GPa": 18.7}, "structure": {"cell": {"a": 6.968, "c": 10.118}, "sites": [["Rb", "4b", 0, 0.5, 0], ["Nb", "2a", 0, 0, 0.2277], ["S", "2a", 0, 0, 0.011], ["Cl", "2a", 0, 0, 0.4854], ["Cl", "8c", 0.2433, 0.2433, 0.2533]], "relaxed_in": "r²SCAN+rVV10", "starting_structure": "a calculated one from the Alexandria database"}, "ground_state": {"method": "r²SCAN+rVV10", "program": "dft", "energy_above_hull_meV_per_atom": 0, "band_gap_eV": 2.05, "magnetic_order": "none"}, "notes_on_the_results": {"notes": ["With 2% less and more volume (steps of 0.02 in ln V), and the shape and atoms relaxed, the pressure changes by +0.40 and −0.35 GPa, which is a bulk modulus of 18.7 GPa. Each 1% of volume changes a by 0.30% and c by 0.41%.", "The r²SCAN+rVV10 gap changes by −25 meV when squeezed and by +24 meV when stretched, so dE/d ln V is 1.22 eV and dE/dP is −65.0 meV per GPa.", "The least direct gap changes by −26 meV when squeezed and by +25 meV when stretched, so its dE/d ln V is 1.29 eV and its dE/dP is −69.1 meV per GPa."]}, "run_times": {"this_property": ["r²SCAN+rVV10 relaxation in a fixed cell, 7 runs (9 atoms, 200 k-points): from 9 s (2 steps) to 24 s (6 steps) on 16 vCPUs (Intel Xeon), summing to 1.9 min.", "r²SCAN+rVV10 single point with band energies, 3 runs (9 atoms, 75 k-points, bands at 32 k-points): 12 to 13 s each on 4 vCPUs (Intel Xeon), summing to 37 s.", "Together these used 33 vCPU-minutes."]}}